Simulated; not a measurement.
{"formula": "Nb5Ru6Cu", "space_group": "Immm", "property": "optical response and colour of a metal", "method": {"name": "r²SCAN", "program": "dft", "known_error": "In our tests on 21 metals, its reflectance near 633 nm missed the measured one by 4 percentage points in the median, but by 19 to 28 in copper, TiN and AuAl₂, and in an earlier test by 38 in VN."}, "notes": ["The spectrum is that of independent particles, without local fields or spin–orbit coupling. The free electrons' damping isn't calculated, but taken as 0.1 eV. The transitions between bands are smeared by 0.1 eV, and their lifetimes, which would smooth peaks and dips, are left out.", "A reflectance is a flat surface's at normal incidence, and the colour is that of its mirror reflection in daylight. They and ε are means over polarisations. The film is free-standing and has that mean ε, and the sunlight is AM1.5G. The sphere is far smaller than the wavelength, and a value for a range is a mean over photon energy. The dip is the lowest clear local minimum from 390 to 750 nm, and its place is only rough.", "The lowest plasmon is taken as the first energy at which ε₁ rises through zero with an ε₂ under 2, or under 5 if that zero is sharp. The strongest peak of energy loss can lie far higher. Over 8 eV ε₁ often grazes zero, so the plasmon can be many eV wide, and another zero could have counted. Its energy hasn't been tested against measurement."], "values": {"unscreened_plasma_energy_of_free_electrons_eV": 2.74, "least_unscreened_plasma_energy_over_polarisations_eV": 2.47, "polarisation_of_plasmon_and_onset": "along b", "lowest_plasmon_eV": 10.68, "interband_onset_eV": null, "reflectance_percent": {"450 nm": 61, "550 nm": 60, "633 nm": 58, "650 nm": 57}, "permittivity_at_633_nm": {"ε1": 14, "ε2": 34}, "dip_in_reflectance": {"wavelength_nm": 670, "reflectance_percent": 57}, "interband_ε2": {"0.5 eV": 81, "0.75 eV": 64, "1 eV": 51, "1.25 eV": 45, "1.5 eV": 36, "2 eV": 34, "3 eV": 30, "5 eV": 15}, "colour_CIELAB": {"L*": 82, "a*": -1, "b*": -1, "C*": 2}, "sunlight_absorbed_by_an_opaque_piece_percent": 39, "daylight_through_a_10_nm_film_percent": 11, "width_of_hyperbolic_range_eV": 0.0, "absorption_of_a_small_sphere_in_water_um2_per_um3": {"400 to 700 nm": 7.1, "700 to 1350 nm": 3.2}, "mean_interband_ε2_from_800_to_2500_nm": 54}, "structure": {"cell": {"a": 4.412, "b": 6.278, "c": 13.205}, "sites": [["Nb", "2a", 0, 0, 0], ["Nb", "4i", 0, 0, 0.3413], ["Nb", "4j", 0.5, 0, 0.1636], ["Ru", "4h", 0, 0.2493, 0.5], ["Ru", "8l", 0, 0.2502, 0.1695], ["Cu", "2d", 0.5, 0, 0.5]], "relaxed_in": "r²SCAN", "starting_structure": "a calculated one from the Alexandria database"}, "ground_state": {"method": "r²SCAN", "program": "dft", "energy_above_hull_meV_per_atom": 35, "magnetic_order": "none"}, "notes_on_the_results": {"notes": ["The free electrons' plasma energy is 2.74 eV (2.5 along a, 3.1 along b and 2.6 along c). The plasmon is given for light polarised along b, where the crystal conducts best. That polarisation's ε₁ first rises through zero at 0.60 eV, but with an ε₂ of 65 that is too damped to count as a plasmon. The lowest zero that is sharp, or has little loss, is the plasmon at 10.68 eV.", "For light polarised along b, the ε₂ of the transitions between bands is already over 1 at 0.3 eV, the lowest energy that is looked at, so no onset is given. A clear window, in which it stays under 1 just above the plasmon, is looked for only where the plasmon lies under 5 eV.", "At 633 nm, depending on the polarisation, it reflects 56% along a, 59% along b and 58% along c, a contrast of 3 points.", "The absorption of a small sphere of it in water has no strong, clear peak between 0.5 and 5 eV, but rises to 33 μm² per μm³ by 5 eV. The sphere's plasmon needs ε₁ near −3.5 and a small ε₂.", "From 2.80 eV to 3.19 eV, ε₁ is negative for one polarisation and positive for another, and that is the widest of several such stretches. But to count as hyperbolic it has to be larger in size than ε₂ in both, and no such range is 0.05 eV wide. Within that stretch it comes nearest at 3.00 eV, where ε is −1.8 + 29i along a, 2.2 + 30i along b and 0.70 + 31i along c."]}, "run_times": {"this_property": ["r²SCAN single point with independent-particle optics (12 atoms, 320 k-points, 160-point k-mesh for the optics, 203 bands, k·p interpolation between the k-points): 5.3 min on 4 vCPUs (Intel Xeon)."]}}